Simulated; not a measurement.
{"formula": "MgPSeS2", "space_group": "C2/m", "property": "point defect", "of": {"defect": "N on S's site"}, "method": {"name": "HSE06 supercell at one k-point, with the atoms held where r²SCAN+rVV10 left them after a search in PBEsol, and corrected for its size", "program": "VASP 6.6.1, with our DFT code for the band gap and the permittivities, and pydefect 0.10.1 for the correction"}, "notes": ["Charges from +1 to −1 were calculated, in a supercell of 50 atoms whose images lie 10.6 Å apart. There, at one mean-value k-point, away from Γ, VASP relaxed ten defect structures with PBEsol, and then, with r²SCAN+rVV10, the best at each charge that the defect held. A relaxation stops, often at its first step in the second functional, once it is predicted to gain under 4 meV more in the first or 8 meV in the second, and that gain is counted. One that runs out of steps may have up to 50 meV left. The size correction (after Kumagai and Oba) uses a static permittivity of 4.5 to 9.5 by axis.", "Only the nearest neighbours are listed, so longer bonds may be left out.", "The remaining notes are on the crystal's structure and ground state.", "The gap in r²SCAN+rVV10 is typically 20 to 30% too narrow, by our tests."], "caution": "Some of these results are doubtful; see the notes after them.", "structure": {"cell": {"a": 6.222, "b": 10.607, "c": 6.987, "beta": 106.26}, "sites": [["Mg", "4g", 0, 0.1696, 0], ["P", "4i", 0.4397, 0, 0.836], ["Se", "4i", 0.2545, 0, 0.2606], ["S", "8j", 0.2409, 0.3385, 0.239]], "relaxed_in": "r²SCAN+rVV10", "starting_structure": "a calculated one from the Open Quantum Materials Database"}, "values": {"host_band_gap_eV": 3.45, "stable_charges": [1, -1], "transition_levels": [{"charges": "+1/-1", "above_valence_band_eV": 0.88, "below_conduction_band_eV": 2.56}]}, "ground_state": {"method": "r²SCAN+rVV10", "program": "our DFT code", "energy_above_hull_meV_per_atom": 5, "magnetic_order": "none"}, "notes_on_the_results": {"notes": ["VASP then ran HSE06 on three of the defect's structures and on the perfect cell, with the atoms held. Those are the states that were stable in r²SCAN or might become so, and the hybrid hasn't tested any other charge. The valence-band top is the perfect cell's highest level, moved by r²SCAN's step from its k-point to the true top, and the gap of 3.4 eV is HSE06's by our DFT code.", "As the Fermi level rises through the gap, the defect's charge goes from +1 to −1. (+1/−1) lies 0.88 eV above the valence-band top and 2.56 eV below the conduction-band bottom. It takes more than one electron at once (negative U), and there the charge 0 lies 0.19 eV higher.", "Counting from the valence-band top, the study from r²SCAN+rVV10's energies, in the same gap, has (+1/−1) at 0.75 eV.", "At a charge of −1, it has 1 P at 1.57 Å, where S had 1 P at 2.03 Å, and lies 0.6 Å off the site. At a charge of +1, it has 2 P at 1.66 Å, where S had 1 P at 2.03 Å, and lies 1.5 Å off the site, and one S atom has moved 0.8 Å towards the defect's site.", "HSE06 often makes so wide a gap too narrow, by a few tenths of an eV or, in the widest, by over 2 eV, so levels may lie further from one edge or both than is given, and one just inside the true gap may be missed."], "on_the_method": {"known_error": "Only two deep acceptors' levels were checked, which were 0.06 and 0.13 eV deeper than measured."}}, "run_times": {"this_property": ["Our DFT code, r²SCAN single point, 2 runs (10 atoms): 9 s (45 k-points) and 19 s (180 k-points) on 4 vCPUs (AMD EPYC).", "Our DFT code, r²SCAN single point with band energies (10 atoms, 45 k-points, bands at 99 k-points): 7 s on 16 vCPUs (AMD EPYC).", "Our DFT code, r²SCAN single point with band energies, 2 runs (10 atoms, 45 k-points): 10 s (bands at 11 k-points) and 13 s (bands at 33 k-points) on 4 vCPUs (AMD EPYC).", "Our DFT code, HSE06 single point with band energies (10 atoms, 45 k-points, bands at 3 k-points): 38 s on 16 vCPUs (AMD EPYC).", "Our DFT code, r²SCAN single point with band energies (10 atoms, 100 k-points, bands at 4 k-points): 13 s on 4 vCPUs (Intel Xeon).", "Our DFT code, r²SCAN DFPT Γ-point phonons, permittivity and Born charges with their ground state (10 atoms, 84 k-points, further k-points of its own for the field's response): 57 s on 16 vCPUs (Intel Xeon).", "pydefect, finite-size charge corrections, 11 runs: 2 to 3 s each on 4 vCPUs (AMD EPYC), summing to 28 s.", "Its runs, timed or not, include those on the perfect crystal, and the semilocal search for the defect's structures."]}}